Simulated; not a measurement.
{"formula": "Ca2Au3In", "space_group": "Fmmm", "property": "plasma frequency and Fermi velocity", "method": {"name": "r²SCAN", "program": "The DFT code and BoltzTraP2 26.3.1", "known_error": "In our tests on 28 metals, its plasma frequencies missed the measured ones by 13% in the median and were mostly too high, most of all in the magnets Fe and FeSn, at 1.7 and 2.6 times the measured."}, "notes": ["BoltzTraP2 interpolated the bands from 6503 irreducible k-points. The sums over the Fermi surface are at 300 K, without spin–orbit coupling. The plasma frequency is Drude's, unscreened. All electrons are taken to have one mean free path λ, which isn't calculated. Correlations that make electrons heavier are left out."], "values": {"plasma_frequency_eV": 4.92, "rms_fermi_velocity_1e5_m_per_s": 6.85, "resistivity_times_mean_free_path_1e-16_ohm_m2": 16.0, "lowest_plasma_frequency_eV": 4.79, "highest_plasma_frequency_eV": 5.04, "resistivity_times_mean_free_path_along_best_axis_1e-16_ohm_m2": 15.3, "resistivity_times_mean_free_path_along_worst_axis_1e-16_ohm_m2": 17.3}, "structure": {"cell": {"a": 7.123, "b": 9.549, "c": 16.374}, "sites": [["Ca", "8f", 0.25, 0.25, 0.25], ["Ca", "8g", 0.2409, 0, 0], ["Au", "8i", 0, 0, 0.1673], ["Au", "16m", 0, 0.2471, 0.4156], ["In", "8i", 0, 0, 0.3334]], "relaxed_in": "r²SCAN", "starting_structure": "a calculated one from the Alexandria database"}, "ground_state": {"method": "r²SCAN", "program": "dft", "energy_above_hull_meV_per_atom": 57, "magnetic_order": "none"}, "notes_on_the_results": {"notes": ["The plasma frequency is 5.04 eV along a, 4.95 along b and 4.79 along c, with a root mean square of 4.92. On their own k-mesh, these sums have 0.46 states per eV and atom at the Fermi level.", "The resistivity times λ is 15.3 × 10⁻¹⁶ Ω m² along b, 15.6 along c and 17.3 along a, with a harmonic mean of 16.0."]}, "run_times": {"this_property": ["r²SCAN single point with band energies, 19 runs (12 atoms, 189 k-points): from 20 s (bands at 56 k-points) to 73 s (bands at 929 k-points) on 16 vCPUs, summing to 15 min.", "BoltzTraP2, band interpolation and Boltzmann transport, 5 runs (12 atoms): from 4 s (6 bands, 56 irreducible k-points) to 36 s (7 bands, 2,346 irreducible k-points) on 4 vCPUs (Intel Xeon), summing to 68 s.", "BoltzTraP2, band interpolation and Boltzmann transport (12 atoms, 7 bands, 6,503 irreducible k-points): 2.2 min on 32 vCPUs (Intel Xeon).", "Together these used 5.4 vCPU-hours."]}}